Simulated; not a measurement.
{"formula": "GaVO4", "space_group": "I-4", "property": "infrared spectrum", "method": {"name": "r²SCAN, from the harmonic vibrations at Γ and the Born charges", "program": "dft", "known_error": "In our tests of r²SCAN on 200 measured infrared and Raman lines of 41 crystals, half of the frequencies were within 1.6% and nine in ten within 7%, soft ones worst, but no intensity was compared with a measurement."}, "notes": ["By symmetry, the optical modes are 3A, seen in Raman spectra alone; and 4B + 4E, seen in both Raman and infrared spectra.", "Only a few kinds of bond are examined in naming a mode's motion, so it may also stretch others.", "The lines are at their harmonic, transverse frequencies. Stability away from Γ wasn't calculated. Intensities are areas, averaged over directions and for a mole of the formula as it's written. A relative one has the largest as 100, and is null where symmetry forbids the line. Brackets give the direction of the field that is absorbed. Only the main shares of the kinetic energy are given.", "The remaining notes are on the crystal's structure and ground state.", "In our tests on thirteen oxides of pentavalent V, the gap in r²SCAN was from 13% narrower than the measured one to 30% wider, and more often wider."], "values": {"infrared_active_lines": 8, "strongest_line_cm-1": 852, "its_intensity_km_per_mol": 3410, "total_intensity_km_per_mol": 5946, "highest_polar_longitudinal_frequency_cm-1": 1010, "lines": [{"frequency_cm-1": 85, "symmetry": "E (⊥ c)", "relative_intensity": 0, "raman_active": true, "kinetic_energy": "O 94%"}, {"frequency_cm-1": 243, "symmetry": "B (∥ c)", "relative_intensity": 7, "raman_active": true, "kinetic_energy": "O 54%, Ga 40%"}, {"frequency_cm-1": 274, "symmetry": "E (⊥ c)", "relative_intensity": 9, "raman_active": true, "kinetic_energy": "O 45%, Ga 38%, V 18%"}, {"frequency_cm-1": 279, "symmetry": "A", "relative_intensity": null, "raman_active": true, "kinetic_energy": "O 100%"}, {"frequency_cm-1": 306, "symmetry": "A", "relative_intensity": null, "raman_active": true, "kinetic_energy": "O 100%"}, {"frequency_cm-1": 339, "symmetry": "B (∥ c)", "relative_intensity": 1, "raman_active": true, "kinetic_energy": "O 83%, V 16%"}, {"frequency_cm-1": 488, "symmetry": "B (∥ c)", "relative_intensity": 0, "raman_active": true, "kinetic_energy": "O 52%, V 27%, Ga 21%"}, {"frequency_cm-1": 496, "symmetry": "E (⊥ c)", "relative_intensity": 4, "raman_active": true, "kinetic_energy": "O 52%, V 28%, Ga 20%"}, {"frequency_cm-1": 852, "symmetry": "E (⊥ c)", "relative_intensity": 100, "raman_active": true, "kinetic_energy": "O 75%, V 25%", "motion": "stretches V–O"}, {"frequency_cm-1": 857, "symmetry": "B (∥ c)", "relative_intensity": 52, "raman_active": true, "kinetic_energy": "O 76%, V 24%", "motion": "stretches V–O"}, {"frequency_cm-1": 989, "symmetry": "A", "relative_intensity": null, "raman_active": true, "kinetic_energy": "O 100%", "motion": "stretches V–O and Ga–O"}]}, "structure": {"cell": {"a": 5.391, "c": 8.034}, "sites": [["Ga", "2a", 0, 0, 0], ["V", "2c", 0, 0.5, 0.25], ["O", "8g", 0.0981, 0.2597, 0.1292]], "relaxed_in": "r²SCAN", "starting_structure": "a calculated one, made by putting other elements into a structure from the Materials Project or the Crystallography Open Database and relaxing it with the learned potential PET-OMat"}, "ground_state": {"method": "r²SCAN", "program": "dft", "energy_above_hull_meV_per_atom": 37, "magnetic_order": "none"}, "notes_on_the_results": {"notes": ["The Born charges, as means over directions and each element's atoms, are 3.67 for Ga, 3.86 for V and −1.88 for O. A line's dipole needn't follow from the mean Born charges, since their principal values run from −4.16 to −0.70 for O.", "The remaining notes are on the crystal's structure and ground state.", "The crystal lies 37 meV per atom above another structure of this formula, one built by analogy with a form of InVO₄, in space group Cmcm."]}, "run_times": {"this_property": ["r²SCAN DFPT Γ-point phonons, permittivity and Born charges with their ground state (6 atoms, 75 k-points, further k-points of its own for the field's response): 31 s on 4 vCPUs (AMD EPYC)."]}}